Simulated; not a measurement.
{"material": "amorphous Ta₆₂Nb₂₄La₁₄ oxide", "nominal_atomic_percent": {"La": 4.17, "Nb": 7.14, "O": 70.24, "Ta": 18.45}, "how_its_cells_were_made": "The learned potential PET-MAD-S 1.6 cooled 6 melts of about 101 atoms (starting temperature 4100 to 4400 K) at 89 to 96 K/ps, with its pressure corrected to DFT's, to 45% of their starting temperature, and then to 300 K in a few ps. VASP, in r²SCAN+rVV10 without spin, then relaxed each glass's atoms and volume at 0 K. Springs kept the hot anions from pairing. So fast a quench leaves more disorder than a real glass has, and the composition may really crystallise or unmix.", "cell": "Number 2 of 6. One cell's values scatter about the glass's.", "atoms_in_the_cell": {"La": 5, "Nb": 7, "O": 70, "Ta": 18}, "structure": {"method": "A learned potential's quench, last relaxed in r²SCAN+rVV10 by our DFT code.", "cubic_cell_side_angstrom": 11.34, "positions_angstrom": {"La": [[10.18, 1.44, 4.19], [1.45, 0.99, 9.41], [4.4, 9.67, 0.92], [7.82, 5.66, 8.49], [3.19, 6.04, 2.62]], "Nb": [[7.24, 3.75, 3.43], [8.28, 10.32, 1.88], [11.0, 4.32, 9.9], [5.32, 5.06, 5.62], [4.07, 7.15, 9.32], [3.28, 1.93, 3.07], [1.38, 0.13, 1.2]], "O": [[5.22, 10.28, 10.1], [3.29, 0.91, 4.71], [1.95, 4.94, 6.8], [5.93, 1.71, 10.9], [11.11, 0.15, 11.2], [7.13, 8.88, 2.27], [10.95, 8.85, 8.55], [6.2, 11.13, 1.65], [10.25, 5.83, 4.84], [8.91, 7.38, 7.04], [10.66, 8.47, 3.89], [7.17, 9.67, 7.63], [1.26, 3.41, 9.07], [10.35, 3.3, 2.1], [8.17, 5.43, 2.77], [4.42, 4.07, 6.91], [8.76, 7.83, 9.49], [9.84, 9.6, 6.35], [5.05, 2.06, 2.55], [0.7, 11.15, 5.61], [2.77, 3.48, 1.96], [6.63, 4.07, 10.0], [6.93, 6.57, 0.96], [7.25, 3.24, 7.68], [9.61, 9.27, 1.23], [8.94, 10.88, 3.42], [0.18, 3.02, 5.32], [3.43, 5.25, 9.27], [1.14, 1.61, 2.75], [5.79, 5.46, 3.61], [9.86, 4.04, 8.16], [9.68, 5.67, 10.37], [8.0, 7.5, 4.33], [6.6, 5.88, 6.51], [6.64, 3.74, 1.37], [8.94, 3.68, 4.27], [10.28, 2.75, 10.64], [6.04, 0.75, 8.13], [1.65, 6.24, 4.61], [0.3, 7.62, 6.34], [3.2, 0.26, 2.06], [2.61, 7.33, 7.99], [4.29, 5.27, 0.65], [4.97, 8.34, 8.17], [2.36, 1.81, 7.22], [5.82, 6.42, 9.85], [2.24, 9.1, 5.82], [8.37, 0.67, 0.63], [4.02, 6.54, 5.47], [4.93, 7.67, 2.56], [4.15, 2.61, 9.09], [0.43, 6.08, 9.11], [10.46, 6.51, 2.11], [3.04, 3.58, 4.46], [0.73, 4.65, 0.18], [1.76, 7.82, 2.21], [8.09, 1.74, 9.42], [0.5, 10.22, 2.21], [3.57, 7.95, 10.83], [1.48, 1.94, 0.26], [1.53, 10.56, 7.91], [2.35, 10.68, 11.2], [0.15, 7.95, 0.06], [0.79, 4.58, 3.11], [6.2, 3.42, 4.93], [9.06, 1.52, 6.18], [7.73, 1.99, 2.83], [4.02, 10.77, 7.13], [10.45, 1.22, 8.62], [9.01, 10.51, 9.49]], "Ta": [[2.53, 0.23, 6.28], [6.55, 1.6, 1.32], [2.95, 3.87, 8.2], [0.89, 3.31, 1.48], [5.99, 5.17, 0.11], [10.69, 7.36, 9.87], [9.03, 2.37, 7.78], [11.33, 8.29, 2.05], [6.74, 7.1, 2.78], [2.32, 7.22, 6.15], [0.44, 9.53, 6.74], [6.08, 2.36, 9.07], [8.9, 9.15, 8.09], [5.44, 10.23, 8.3], [9.64, 7.58, 5.24], [10.05, 4.98, 3.11], [9.54, 0.75, 10.37], [1.43, 4.31, 5.04]]}}, "density": {"method": "The volume that VASP's r²SCAN+rVV10 gave after the learned potential's quench.", "known_error": "It was 4% from the measured density (root mean square) in 45 oxide glasses and dense films.", "g_per_cm3": 6.52}, "thermal_conductivity": {"method": "Calculated by the harmonic theory of Allen and Feldman, in r²SCAN+rVV10 without spin, by our plane-wave PAW DFT code. That relaxed the cell's atoms again at its volume, to 0.003 eV/Å, and found its force constants by perturbation theory, at 500 eV and Γ. They were interpolated to 4×4×4 wavevectors, with the long-ranged forces of the Born charges. A mode's diffusivity sums its couplings to the others by the heat flux, and we gave that sum's delta function a Gaussian's standard deviation of 1.1 meV, which is four spacings of the lower half of the modes. The modes have Bose–Einstein statistics, and the structure is frozen at every temperature. Anharmonicity, the long free paths of sound waves, any electrons' heat and a film's interfaces are left out.", "known_error": "It usually reads low, and it failed its check on films. For about 55 bulk oxide glasses at room temperature, it gave a median 0.8 of the measured value, and 0.65 to 1.1 for eight in ten. About a quarter of those were measured as diffusivities, which we multiplied by our own heat capacities. For 19 oxide and nitride films the median was 0.8 too, but that range was 0.5 to 1.6, and it predicted the changes between one laboratory's films no better than assuming none. In–Zn and In–Ga–Zn oxides read 0.45 to 0.75, and no oxide of Hf or Zr could be checked. Other temperatures are nearly unchecked, and the cold values can be much lower still, as Si₃N₄'s was at 100 K.", "at_300_k_w_per_m_k": 0.649, "along_x_y_and_z_at_300_k_w_per_m_k": [0.646, 0.7, 0.602], "by_temperature_w_per_m_k": {"100 K": 0.337, "150 K": 0.454, "200 K": 0.54, "250 K": 0.603, "300 K": 0.649, "400 K": 0.71, "500 K": 0.746, "600 K": 0.767}}, "dielectric_response": {"method": "Perturbation theory in r²SCAN+rVV10 by our DFT code, on a shifted 2×2×2 mesh, with the ions' part from the harmonic modes at Γ. One soft mode can dominate that part in a cell.", "known_error": "These weren't themselves checked against measurements. In 356 oxide cells both constants were a median 2% above those of a method in VASP, whose static constant erred by about 25% against measured oxides. That one was 1.6 to 1.8 times too high for five of nine films with much La or Zr, and only 0.4 to 0.6 of the four highest measured constants, those of Nb₂O₅, SrTa₂O₆, LaLuO₃ and a bismuth borate.", "electronic_dielectric_constant": 4.21, "static_dielectric_constant": 21.8, "mean_born_charges_e": {"La": 4.56, "Nb": 5.75, "O": -2.47, "Ta": 6.09}}, "run_times": ["r²SCAN+rVV10 relaxation, perturbation theory with a field and Allen–Feldman sums in our DFT code (100 atoms): 623 s on 16 vCPUs (AMD EPYC)."]}